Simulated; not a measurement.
{"film": "hydrogenated amorphous silicon nitride (SiN:H) with 20% H", "guest": "Ba", "charge": "0", "method": "Plane-wave PAW DFT in our DFT code, at Γ, in fixed periodic cells with one added atom of the guest. Many starts were proposed by a learned potential, and r²SCAN found every structure here, with a cutoff of 330 eV, coarse grids and a held total spin. Energies are single points at those structures, with a free spin and the program's search for lower electronic states, in r²SCAN, r²SCAN+rVV10 and PBEsol at 570 eV, and in HSE06 and DD-PBE0 at 510 eV. (The cutoffs are smooth, and the program's warnings quote their upper ends, 10% higher.) Another method may prefer another site, spin or path than r²SCAN's. DD-PBE0 is PBE0 with 1/ε∞ of exact exchange, here 0.28. A full shell with a wide gap was tested for a magnetic state only in r²SCAN. There is no spin–orbit coupling, and no thermal or zero-point term. A cell's highest filled and lowest empty Kohn–Sham levels are given where they lie at the guest, shifted for its images, which can put them outside the gap.", "cells": "The film is modelled by 5 periodic cells, with no surface, which were chosen from 12 for a low energy and a wide gap. Each was built from chosen groups, with no dangling bond, by Wooten, Winer and Weaire's bond switching on our own rough springs, at a chosen 2.5 g/cm³, so its chemistry is assumed, and a deposited film has more defects. The learned potential PET-MAD-S 1.6 then relaxed each, with or without a brief anneal, and kept whichever of 40 or more local disturbances lowered it, and r²SCAN+rVV10 relaxed it to zero stress. This record uses 4 of them. Once relaxed, the fourth has one twofold N.", "check_against_measurements": "This film and charge haven't been checked. In the method's main check, which it missed, singly charged ions' barriers in SiO₂ and As₂Se₃ were about a quarter too low. Six looser comparisons were from 56% too low to 31% too high, and four disputed or doubtful measurements were missed by factors of 2 to 9.", "known_errors": "Cells' barriers scatter by a median 21% of their mean. A missed chain leaves a barrier too high, and a missed site too low. Searched twice as hard from another seed, 11 barriers under 2.8 eV moved by a mean of 7% (37% at worst). Higher ones are usually too high: 11 moved by a mean of 12% (39% at worst), mostly downwards. The RPA, at r²SCAN's structures, differed from 113 full shells' barriers by a mean of 4%, and VASP's r²SCAN from 14 barriers by 1%. In cells four times as large, 9 barriers at charge +1 moved by a mean of 1.4%, and 3 other saddles weren't found again. Real films have rarer and deeper traps, and other defects, than a few small cells do.", "film_alone": {"atoms_in_a_cell": {"Si": 44, "N": 62, "H": 26}, "density_g_per_cm3": 2.55, "r²SCAN_permittivity_at_Γ_as_a_median_of_three_cells": {"static": 6.71, "optical": 3.53}, "gap_at_Γ_eV": {"r²SCAN": 4.3, "r²SCAN+rVV10": 4.19, "PBEsol": 3.71, "HSE06": 5.17, "DD-PBE0": 6.19}, "flaws_summed_over_these_cells": {"N with 4 bonds": 1, "N with 2 bonds": 1}}, "definitions": "A cell's barrier is the highest top on the lowest chain of hops found that takes the guest from its lowest site to a site at least 10 Å away, and counts from the lowest site. The search, in r²SCAN, pulled the guest from the low sites in many directions, ran elastic bands between some of them, converged the saddles that mattered, and relaxed to both sides of each. The other methods were run only at the first site and r²SCAN's one or two highest tops, so they can miss their own highest. It's that atom's own barrier, with no field and no other defect. The charge is the whole cell's, and the barrier has no correction for its images. The film's strain energy is that of its atoms as they stand, with the guest taken away, over the untouched film. Its lasting change compares the last site with the first, each emptied and relaxed. Two of the film's atoms count as bonded up to 0.33 Å over their covalent radii's sum, unless both are Si, Ge, B or P and they share two or more N, O or C neighbours. A bond is listed as broken or made only if their distance also changes by over 0.5 Å, and a metal's contacts with metals, Si or Ge aren't listed.", "this_charge's_mean_energy_over_the_stablest_at_mid-gap_eV": {"r²SCAN": 0.0, "HSE06": 0.0}, "methods_spread_percent_of_r²SCAN's": 11, "methods_agree_on_the_cells'_order": true, "rates": {"about": "log₁₀ of the rate a second of such a move, from each method's mean barrier, with an assumed prefactor of 10¹³ a second, no field, and the film and the charge unchanged. An error of 0.2 eV is 1.5 powers of ten at 400 °C.", "100 °C": {"r²SCAN": -43.2, "r²SCAN+rVV10": -43.5, "PBEsol": -37.5, "HSE06": -41.4, "DD-PBE0": -41.7, "r²SCAN's_slowest_and_fastest_cells": [-53.3, -22.7]}, "400 °C": {"r²SCAN": -18.1, "r²SCAN+rVV10": -18.3, "PBEsol": -15.0, "HSE06": -17.2, "DD-PBE0": -17.3, "r²SCAN's_slowest_and_fastest_cells": [-23.8, -6.8]}}, "by_cell": {"cell 1": {"search": "350 pulls (89 of them drawing together atoms of the film that had lost a bond) and 8 bands met 165 sites and 16 converged saddles, in 13,527 force calls, of which the last 7,605 gained little or nothing.", "r²SCAN": {"lowest_site": {"film's_bonds_changed": {"broken": {"N–H": 2}, "made": {"H–H": 1}}, "neighbours_Å": "N 2.60, N 2.68, H 2.86, N 2.90, H 2.95, N 3.10, N 3.18, N 3.36", "guest's_Bader_charge_e": 1.56, "cell's_moment_μB": 0, "highest_filled_level": {"over_the_film's_valence_edge_eV": 0.21, "share_on_the_guest": 0.02}, "film's_strain_energy_eV": 5.5, "atoms_within_3.6_Å_of_the_guest_xyz": "N -1.11 -2.25 0.67; N 1.95 1.84 0.10; H -1.76 -1.41 -1.74; N 0.58 1.58 2.36; H -0.88 2.28 -1.64; N -0.67 1.63 -2.40; N -2.43 -0.65 -1.65; N -2.10 -0.23 2.28; H 2.84 0.75 -1.06; N 1.60 -2.41 1.31; Si 2.19 1.56 1.76; Si -2.45 -1.73 1.46; N 2.53 -0.09 2.21; H 2.26 -2.37 -0.96; Si 0.09 -3.31 1.09; N -2.01 2.41 1.58; Si -2.10 0.67 -2.78; N 3.10 0.02 -1.76; Si 1.72 -1.48 2.79"}, "highest_top": {"distance_from_the_lowest_site_Å": 6.7, "film's_bonds_changed_since_then": "none", "neighbours_Å": "H 2.32, H 2.38, H 2.41, N 2.41, H 2.47, N 2.87, N 3.15", "guest's_Bader_charge_e": 1.52, "cell's_moment_μB": 0, "film's_strain_energy_eV": 7.97, "atoms_within_3.6_Å_of_the_guest_xyz": "H -1.27 0.61 1.84; H 0.39 1.09 2.08; H -1.60 0.76 -1.62; N 1.58 -0.43 -1.77; H -0.72 -1.47 1.85; N 1.08 0.38 2.38; H 1.88 0.49 -2.09; N -2.72 -0.91 0.15; Si 2.80 -1.10 -0.71; Si 0.22 -1.01 2.92; Si -2.77 -0.12 -1.43; Si -2.67 0.28 1.60; N 2.05 -2.39 0.16; N 3.33 0.17 0.27"}, "hops": [{"top_eV": 2.95, "neighbours_at_the_top_Å": "H 2.17, N 2.52, H 2.55, H 2.63, N 2.79, N 2.95", "next_site_eV": 0.14, "neighbours_there_Å": "N 2.59, N 2.67, H 2.86, N 2.88, H 2.94, N 3.05, N 3.21", "guest_moves_Å": 0.0, "film's_largest_move_Å": 6.1, "lesser_sites_passed": 1}, {"top_eV": 3.0, "neighbours_at_the_top_Å": "N 2.50, H 2.64, H 2.69, H 2.74, N 2.93, N 2.95, N 2.96, N 3.35", "next_site_eV": 1.46, "neighbours_there_Å": "H 2.35, N 2.68, N 2.73, H 2.75, N 2.94, N 2.98, N 3.04, N 3.13", "guest_moves_Å": 3.9, "film's_largest_move_Å": 1.4, "lesser_sites_passed": 1}, {"neighbours_at_the_top_Å": "H 2.32, H 2.38, H 2.41, N 2.41, H 2.47, N 2.87, N 3.15", "next_site_eV": 0.47, "neighbours_there_Å": "N 2.63, N 2.68, H 2.73, H 2.81, H 2.87, N 2.99, N 3.01, N 3.41", "guest_moves_Å": 8.2, "film's_largest_move_Å": 1.5, "lesser_sites_passed": 2}], "film's_bonds_changed_at_the_end": "none", "lasting_change_in_the_film_eV": 0.11}}, "cell 2": {"search": "3 paths that a learned potential proposed, 481 pulls (107 of them drawing together atoms of the film that had lost a bond) and 21 bands met 277 sites and 52 converged saddles, in 24,361 force calls, of which the last 4,684 gained little or nothing.", "r²SCAN": {"lowest_site": {"film's_bonds_changed": {"broken": {"N–H": 3}, "made": {"Si–H": 1, "N–H": 2}}, "neighbours_Å": "H 2.52, H 2.54, N 2.59, H 2.81, H 2.86, N 3.13", "guest's_Bader_charge_e": 1.58, "cell's_moment_μB": 0, "film's_strain_energy_eV": 5.9, "atoms_within_3.6_Å_of_the_guest_xyz": "H 2.28 0.59 0.90; H 0.07 0.03 2.54; N -1.43 -1.73 1.30; H -1.59 -0.95 -2.11; H -0.91 2.66 -0.49; N -2.07 -0.05 -2.06; N -0.32 2.90 0.31; N -1.96 1.48 1.94; H 2.54 -1.40 1.47; N 3.00 -1.54 0.58; Si 3.44 0.16 -0.04; Si -1.04 0.68 3.28; H -0.50 2.76 -2.22"}, "highest_top": {"distance_from_the_lowest_site_Å": 1.7, "film's_bonds_changed_since_then": {"broken": {"Si–H": 1, "N–H": 1}, "made": {"Si–H": 1, "N–H": 1}}, "neighbours_Å": "H 2.27, H 2.59, N 2.66, H 2.66, H 2.81, N 2.86, H 2.95, N 2.96, H 2.98", "guest's_Bader_charge_e": 1.56, "cell's_moment_μB": 0, "film's_strain_energy_eV": 7.12, "atoms_within_3.6_Å_of_the_guest_xyz": "H 1.39 -0.83 1.59; H -0.15 -2.27 1.25; N -2.57 -0.45 -0.49; H -2.19 -1.41 -0.54; H -0.86 2.58 -0.69; N -0.90 0.89 -2.56; H -1.32 2.40 1.11; N 1.58 2.02 -1.47; H 2.47 -1.43 -0.85; Si 2.76 -0.41 1.24; Si -0.13 2.41 -1.95; N 3.01 -0.67 -0.45; H -1.38 -1.51 2.47; N 2.64 1.41 1.20; Si -2.46 0.10 -2.19; N -0.71 2.63 1.89; Si 2.26 2.74 0.02"}, "hops": [{"top_eV": 2.32, "top_is": "the highest point of a pull or a band, as no saddle converged", "neighbours_at_the_top_Å": "H 2.38, N 2.55, H 2.56, H 2.66, N 2.72, N 2.85, N 3.36", "next_site_eV": 1.32, "neighbours_there_Å": "H 2.37, H 2.53, N 2.53, H 2.69, N 2.75, H 2.76, N 2.86", "guest_moves_Å": 0.5, "film's_largest_move_Å": 2.5, "lesser_sites_passed": 5}, {"top_eV": 2.44, "neighbours_at_the_top_Å": "H 2.18, H 2.50, H 2.59, N 2.93, N 2.99, N 3.08", "next_site_eV": 0.26, "neighbours_there_Å": "N 2.74, H 2.79, H 2.79, N 2.79, N 2.85, N 2.96, N 3.18", "guest_moves_Å": 4.5, "film's_largest_move_Å": 5.7, "lesser_sites_passed": 3}, {"top_eV": 2.64, "neighbours_at_the_top_Å": "H 2.27, H 2.59, N 2.66, H 2.66, H 2.81, N 2.86, H 2.95, N 2.96, H 2.98", "next_site_eV": 1.12, "neighbours_there_Å": "H 2.43, H 2.45, N 2.62, N 2.79, N 2.80, N 2.83, H 2.92, N 3.44", "guest_moves_Å": 6.5, "film's_largest_move_Å": 1.8, "lesser_sites_passed": 3}, {"top_eV": 2.13, "neighbours_at_the_top_Å": "H 2.35, N 2.48, N 2.60, N 2.70, N 2.96, N 3.06", "next_site_eV": 1.13, "neighbours_there_Å": "H 2.33, N 2.61, H 2.63, N 2.75, N 2.80, N 2.81, N 2.89, N 3.00, N 3.18", "guest_moves_Å": 4.6, "film's_largest_move_Å": 1.5, "lesser_sites_passed": 3}, {"top_eV": 1.92, "neighbours_at_the_top_Å": "H 2.22, H 2.24, N 2.74, N 2.76, N 2.81, N 2.85, N 3.08, N 3.09, N 3.18", "next_site_eV": 0.83, "neighbours_there_Å": "H 2.29, N 2.70, N 2.74, N 2.81, N 2.90, N 2.94, N 3.05, N 3.14", "guest_moves_Å": 0.2, "film's_largest_move_Å": 2.5}, {"top_eV": 2.54, "neighbours_at_the_top_Å": "H 2.32, N 2.61, N 2.66, N 2.74, H 2.83, N 2.90, N 3.00, N 3.33", "next_site_eV": 0.15, "neighbours_there_Å": "N 2.64, N 2.72, N 2.74, N 2.88, N 2.95, N 3.01, N 3.09, N 3.11, N 3.23, N 3.25", "guest_moves_Å": 5.1, "film's_largest_move_Å": 1.2, "lesser_sites_passed": 1}], "film's_bonds_changed_at_the_end": {"broken": {"Si–H": 1, "N–H": 1}, "made": {"Si–H": 1, "N–H": 1}}, "lasting_change_in_the_film_eV": -0.47}}, "cell 3": {"search": "431 pulls (89 of them drawing together atoms of the film that had lost a bond) and 8 bands met 107 sites and 29 converged saddles, in 14,893 force calls, of which the last 7,304 gained little or nothing.", "r²SCAN": {"lowest_site": {"film's_bonds_changed": {"broken": {"Si–N": 5}, "made": {"Si–Si": 1, "Si–N": 4}}, "neighbours_Å": "H 2.56, H 2.68, N 2.73, N 2.74, N 2.81, N 2.82, N 2.83, N 2.96, N 3.12, N 3.37", "cell's_moment_μB": 0, "film's_strain_energy_eV": 4.94, "atoms_within_3.6_Å_of_the_guest_xyz": "H 1.13 0.27 -2.28; H 0.58 2.33 -1.19; N -1.51 -0.41 2.23; N -2.69 -0.49 -0.11; N -1.44 -0.28 -2.40; N 0.58 -2.48 -1.21; N 2.15 -1.67 0.79; N 2.81 0.83 -0.41; N 1.94 0.72 2.34; Si 1.03 1.70 -2.47; Si 3.12 -0.92 -0.51; H -1.07 -0.94 2.98; Si -3.16 1.14 -0.21; N -2.28 2.04 -1.40; Si -2.69 -1.38 -1.63; Si 1.28 -3.18 0.14; Si -2.91 -1.16 1.45; Si -1.91 1.17 2.66; Si 2.87 1.66 1.15; N -2.81 1.71 1.34; Si 2.43 -1.02 2.39"}, "highest_top": {"distance_from_the_lowest_site_Å": 8.8, "film's_bonds_changed_since_then": {"broken": {"Si–N": 2}, "made": {"Si–N": 4}}, "neighbours_Å": "H 2.19, H 2.36, N 2.63, N 2.74, N 2.83", "cell's_moment_μB": 0, "film's_strain_energy_eV": 8.24, "atoms_within_3.6_Å_of_the_guest_xyz": "H -1.05 1.61 1.05; H 1.74 1.24 -1.00; N -0.05 -2.15 -1.52; H 0.21 -2.59 -0.63; N -1.24 -1.35 2.03; N 2.73 -0.58 0.44; Si 2.86 0.32 -1.02; H 2.63 -1.57 0.24; N 0.51 2.93 -0.79; Si -0.82 2.96 0.31; N -2.31 2.35 -0.55; H 0.18 2.87 -1.75; N 2.47 -0.83 -2.29; Si -2.02 -2.68 1.11; Si -2.24 -0.05 2.79"}, "hops": [{"top_eV": 3.06, "neighbours_at_the_top_Å": "H 2.20, H 2.36, N 2.54, N 2.65, N 3.21", "next_site_eV": 1.59, "neighbours_there_Å": "H 2.50, H 2.54, H 2.60, N 2.73, H 2.90, N 3.00", "guest_moves_Å": 4.8, "film's_largest_move_Å": 1.1}, {"top_eV": 2.84, "neighbours_at_the_top_Å": "H 2.50, H 2.51, H 2.59, N 2.73, N 2.89, N 3.07", "next_site_eV": 2.25, "neighbours_there_Å": "H 2.48, H 2.50, H 2.55, N 2.70, N 2.88, N 3.11", "guest_moves_Å": 0.2, "film's_largest_move_Å": 1.4}, {"top_eV": 2.6, "neighbours_at_the_top_Å": "H 2.47, H 2.51, H 2.66, N 2.72, N 2.84, N 3.25", "next_site_eV": 1.61, "neighbours_there_Å": "H 2.49, H 2.57, H 2.59, N 2.78, N 2.80, N 2.97, N 3.04", "guest_moves_Å": 0.6, "film's_largest_move_Å": 1.3}, {"top_eV": 3.43, "neighbours_at_the_top_Å": "N 2.51, N 2.57, H 2.64, H 2.77, N 2.78, N 2.88, N 2.95", "next_site_eV": 1.99, "neighbours_there_Å": "N 2.64, H 2.76, N 2.79, H 2.81, N 2.82, N 3.05, N 3.13", "guest_moves_Å": 6.3, "film's_largest_move_Å": 1.5, "lesser_sites_passed": 3}, {"top_eV": 2.52, "neighbours_at_the_top_Å": "H 2.66, H 2.67, N 2.68, H 2.68, N 2.72, N 2.81", "next_site_eV": 1.99, "neighbours_there_Å": "N 2.62, H 2.74, N 2.80, N 2.81, H 2.84, N 2.95, N 3.16", "guest_moves_Å": 0.1, "film's_largest_move_Å": 1.6, "lesser_sites_passed": 1}, {"top_eV": 4.37, "neighbours_at_the_top_Å": "H 2.19, H 2.36, N 2.63, N 2.74, N 2.83", "next_site_eV": 2.75, "neighbours_there_Å": "H 2.30, H 2.54, N 2.64, N 2.72, N 2.73, N 2.77, N 2.83, N 2.85, N 3.09", "guest_moves_Å": 4.4, "film's_largest_move_Å": 1.4, "lesser_sites_passed": 1}], "film's_bonds_changed_at_the_end": {"broken": {"Si–N": 2}, "made": {"Si–N": 4}}, "lasting_change_in_the_film_eV": 0.57}}, "cell 4": {"search": "508 pulls (65 of them drawing together atoms of the film that had lost a bond) and 13 bands met 161 sites and 19 converged saddles, in 17,351 force calls, of which the last 7,377 gained little or nothing.", "r²SCAN": {"lowest_site": {"film's_bonds_changed": {"broken": {"Si–N": 3}, "made": {"Si–N": 2}}, "neighbours_Å": "H 2.41, N 2.60, H 2.68, N 2.77, H 2.83, N 2.85, N 2.87, N 3.17", "guest's_Bader_charge_e": 1.53, "cell's_moment_μB": 0, "highest_filled_level": {"over_the_film's_valence_edge_eV": 1.39, "share_on_the_guest": 0.01}, "film's_strain_energy_eV": 3.31, "atoms_within_3.6_Å_of_the_guest_xyz": "H 0.64 -0.01 -2.32; N 2.53 0.56 0.24; H 1.79 -1.67 -1.09; N -0.62 -2.50 1.05; H -1.77 1.61 1.51; N 1.12 2.29 -1.27; N 1.58 -0.59 2.32; H -1.38 -2.50 0.37; N -1.29 -0.47 2.85; Si 0.62 1.43 -2.85; Si 2.57 2.06 -0.35; Si 0.34 0.09 3.35; H 0.25 1.54 3.13; Si 2.99 0.34 1.80"}, "highest_top": {"distance_from_the_lowest_site_Å": 10.1, "film's_bonds_changed_since_then": {"broken": {"Si–N": 1}, "made": {"Si–N": 2}}, "neighbours_Å": "H 2.49, N 2.51, N 2.52, N 2.52, N 2.87", "guest's_Bader_charge_e": 1.48, "cell's_moment_μB": 0, "film's_strain_energy_eV": 6.66, "atoms_within_3.6_Å_of_the_guest_xyz": "H -0.11 0.81 2.35; N -0.20 -0.57 -2.44; N 0.46 2.44 0.43; N 1.07 -1.70 1.53; H -0.57 2.49 0.41; Si -0.40 -2.51 1.30; N -0.93 -2.67 -0.46; Si 0.81 1.92 1.99; H -2.02 2.48 0.49; Si -0.57 -2.32 -2.20; H -2.88 -0.75 -1.35; N 2.38 1.37 1.82; Si 1.27 0.22 -3.10; N -2.01 -1.81 2.04; Si -1.58 0.35 -3.02; Si 1.04 3.15 -1.13; N 1.33 1.91 -2.67; N -2.92 0.02 -2.02"}, "hops": [{"top_eV": 1.5, "neighbours_at_the_top_Å": "H 2.73, N 2.91, N 2.93, H 3.00", "next_site_eV": 1.07, "neighbours_there_Å": "H 2.46, H 2.52, N 2.81, N 2.98, N 3.13, N 3.32", "guest_moves_Å": 5.0, "film's_largest_move_Å": 1.0, "lesser_sites_passed": 1}, {"top_eV": 1.57, "neighbours_at_the_top_Å": "H 2.89, N 3.11, Si 3.24, N 3.31", "next_site_eV": 0.91, "neighbours_there_Å": "H 2.70, N 2.81, N 2.88, N 2.96", "guest_moves_Å": 3.3, "film's_largest_move_Å": 1.7, "lesser_sites_passed": 4}, {"top_eV": 1.29, "top_is": "the highest point of a pull or a band, as no saddle converged", "neighbours_at_the_top_Å": "N 2.66, H 2.78, N 2.88, N 3.00", "next_site_eV": 0.9, "neighbours_there_Å": "H 2.44, H 2.54, N 2.80, N 3.10, N 3.25, N 3.34, N 3.37, N 3.41", "guest_moves_Å": 3.4, "film's_largest_move_Å": 1.8, "lesser_sites_passed": 2}, {"top_eV": 4.02, "neighbours_at_the_top_Å": "H 2.19, H 2.38, N 2.46, N 2.79, N 3.04", "next_site_eV": 2.32, "neighbours_there_Å": "H 2.33, H 2.55, N 2.61, N 2.69, H 2.80, N 2.89, N 2.97, N 3.25", "guest_moves_Å": 5.1, "film's_largest_move_Å": 1.3, "lesser_sites_passed": 2}, {"top_eV": 4.34, "neighbours_at_the_top_Å": "H 2.31, N 2.61, H 2.64, N 2.82, N 2.87, N 2.91, N 2.95, H 2.99, N 3.30", "next_site_eV": 1.85, "neighbours_there_Å": "N 2.51, H 2.54, N 2.58, N 2.67, N 2.79, N 2.79, N 3.04, N 3.27", "guest_moves_Å": 2.8, "film's_largest_move_Å": 2.2, "lesser_sites_passed": 2}, {"top_eV": 4.91, "neighbours_at_the_top_Å": "H 2.49, N 2.51, N 2.52, N 2.52, N 2.87", "next_site_eV": 3.13, "neighbours_there_Å": "H 2.40, H 2.41, H 2.57, H 2.59, N 2.74, H 2.90, N 3.05, N 3.06", "guest_moves_Å": 4.3, "film's_largest_move_Å": 1.8, "lesser_sites_passed": 1}], "film's_bonds_changed_at_the_end": {"broken": {"Si–N": 1}, "made": {"Si–N": 2}}, "lasting_change_in_the_film_eV": -0.53}}}, "run_times": ["further relaxations at one charge, in r²SCAN at the searches' cutoff, in our DFT code, 4 runs (133 atoms): 703 to 1,602 s each on 8 vCPUs (AMD EPYC, Intel Xeon).", "a stretch of the search for hops, in r²SCAN at the searches' cutoff, in our DFT code, 15 runs (133 atoms): 634 to 7,761 s each on 16 vCPUs (AMD EPYC, Intel Xeon, Intel Xeon 6975P-C).", "searches for saddles and their ends with a learned potential, and not DFT, 8 runs (133 atoms): 247 to 434 s each on one shared H100.", "single points in r²SCAN, with the search for lower states, in our DFT code, 15 runs (132 to 133 atoms): 174 to 889 s each on 8 vCPUs (AMD EPYC, AMD EPYC 9755, Intel Xeon).", "single points in r²SCAN, then r²SCAN+rVV10, then PBEsol, with the search for lower states, in our DFT code, 9 runs (133 atoms): 54 to 269 s each on 8 vCPUs (AMD EPYC, Intel Xeon).", "single points in HSE06, then DD-PBE0, with the search for lower states, in our DFT code, 6 runs (133 atoms): 83 to 747 s each on 16 vCPUs (AMD EPYC, Intel Xeon).", "relaxations of the film with the guest taken out, in r²SCAN at the searches' cutoff, in our DFT code, 4 runs (132 atoms): 350 to 1,404 s each on 4 vCPUs (Intel Xeon).", "saddles from proposed paths, in r²SCAN at the searches' cutoff, in our DFT code (133 atoms): 3,161 s on 8 vCPUs (AMD EPYC 9755).", "single points in HSE06, then DD-PBE0, with the search for lower states, in our DFT code, 3 runs (133 atoms): 14 to 15 s each on one H100.", "bands that could complete a lower chain, in r²SCAN at the searches' cutoff, in our DFT code (133 atoms): 25 s on one H100."]}